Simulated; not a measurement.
{"formula": "LiZnN", "space_group": "F-43m", "property": "relaxed structure and ground state", "method": {"name": "PBEsol", "program": "VASP 6.6.1", "in_general": "The crystal is relaxed with density functional theory in VASP, a plane-wave PAW code, using PBEsol, a GGA functional, with spin. DFT starts from a learned potential's guess (PET-MAD or PET-OMat) where that lies near the starting structure, and from the starting structure too where the guess goes far. A few collinear magnetic orders are tried wherever a moment survives, and the relaxation keeps the starting symmetry unless such an order lowers it. All this is at 0 K, for perfectly ordered crystals, without zero-point energy, spin–orbit coupling, a Hubbard U or long-range dispersion forces. VASP gives the energies, forces and stresses, and our own optimiser moves the atoms and the cell, with the stress corrected for the finite cutoff."}, "structure": {"cell": {"a": 4.854}, "sites": [["Li", "4a", 0, 0, 0], ["Zn", "4b", 0.5, 0.5, 0.5], ["N", "4c", 0.25, 0.25, 0.25]], "relaxed_in": "PBEsol", "starting_structure": "a measured one from the Crystallography Open Database", "before_relaxation": {"space_group": "F-43m", "cell": {"a": 4.877}, "sites": [["Li", "4a", 0, 0, 0], ["Zn", "4b", 0.5, 0.5, 0.5], ["N", "4c", 0.25, 0.25, 0.25]]}}, "values": {"volume_Å3_per_atom": 9.53, "density_g_per_cm3": 5.01, "formation_energy_eV_per_atom": -0.347, "band_gap_eV": 0.68, "least_direct_gap_eV": 0.68, "magnetic_order": "none"}, "measured": ["Measured at an unlisted temperature: a = 4.877 Å (Juza and Hund, Naturwissenschaften 33, 121, 1946; COD 1528616). Cells that old were often given in kX units, and so may be 0.2% too short. The relaxed volume is 1.4% smaller."], "notes_on_the_results": {"notes": ["Relaxed LiZnN: space group F-43m, 3 atoms in the primitive cell, 9.53 Å³ per atom, 5.01 g/cm³", "Neighbours: Li has 4 N at 2.10 Å and 6 Zn at 2.43 Å [LiN₄ tetrahedron]. Zn has 4 N at 2.10 Å and 6 Li at 2.43 Å [ZnN₄ tetrahedron]. N has 4 Li at 2.10 Å and 4 Zn at 2.10 Å [NLi₄Zn₄ cube]. The shortest Li–Li distance is 3.43 Å and Zn–Zn 3.43 Å.", "Formation energy: −0.347 eV per atom, from bcc Li (space group Im-3m), hcp Zn (space group P6_3/mmc) and N₂ molecules.", "Magnetism: no moments survive from a start with parallel spins.", "Band gap (PBEsol): 0.68 eV, direct, at Γ."]}, "run_times": {"this_calculation": ["VASP, PBEsol single point, 3 runs (3 atoms): from 5 s (864 k-points) to 8 s (6×6×6 k-mesh, spin-polarised, light settings) on 16 vCPUs, summing to 19 s.", "The learned potential PET-OMat, finite-difference Hessian to precondition DFT's relaxation (3 atoms): 9 s on 4 vCPUs (Intel Xeon).", "VASP, PBEsol relaxation (3 atoms, 7×7×7 k-mesh, 3 steps): 11 s on 16 vCPUs (AMD EPYC).", "VASP, PBEsol single point with band energies (3 atoms, 9×9×9 k-mesh, bands at 147 k-points): 12 s on 16 vCPUs (AMD EPYC).", "Together these used 12 vCPU-minutes."]}}